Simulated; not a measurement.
{"formula": "Ca8Mg2Ga", "space_group": "C2/m", "property": "magnetic moments under pressure", "method": {"name": "r²SCAN, from cells of slightly less and more volume with the shape and atoms relaxed, at 0 K", "program": "dft", "known_error": "In our tests of r²SCAN on three strongly magnetic metals, the net moment's fall with pressure was within 12% of the measured one in two of them, but three times too small in YFe₂, and in 29 crystals whose d ln m/d ln V was 1 or more, another meta-GGA found no magnetic order in half, and typically differed by a factor of two in the rest."}, "caution": "The crystal's structure or ground state is in some doubt; see the notes after the results.", "values": {"log_moment_slope_with_log_volume": 2.55, "hydrostatic_bulk_modulus_GPa": 22.6}, "structure": {"cell": {"a": 19.355, "b": 5.62, "c": 7.529, "beta": 109.17}, "sites": [["Ca", "4i", 0.094, 0, 0.4272], ["Ca", "4i", 0.1528, 0, 0.9561], ["Ca", "4i", 0.2964, 0, 0.7108], ["Ca", "4i", 0.4811, 0, 0.2125], ["Mg", "4i", 0.3207, 0, 0.2928], ["Ga", "2a", 0, 0, 0]], "relaxed_in": "r²SCAN", "starting_structure": "a calculated one from the Alexandria database"}, "ground_state": {"method": "r²SCAN", "program": "dft", "energy_above_hull_meV_per_atom": 46, "magnetic_order": "ferromagnetic", "kind_of_order_is_decided_in_this_method": false}, "notes_on_the_results": {"notes": ["With 2% less and more volume (steps of 0.02 in ln V), and the shape and atoms relaxed, in the same magnetic order, the pressure changes by +0.47 and −0.44 GPa, which is a bulk modulus of 22.6 GPa. Each 1% of volume changes a by 0.42%, b by 0.30% and c by 0.26%, and the angles too.", "The integral of the spin density's size, which is 0.11 μB per atom, changes by −4.07% when squeezed and by +6.14% when stretched, so d ln m/d ln V is 2.55. The net moment changes by +0.015 and −0.006 μB per formula unit.", "The remaining notes are on the crystal's structure and ground state.", "The magnetic order is undecided, since the lowest states are too close to rank with confidence. DFT often gives a metal weak moments that the real one lacks, so this one's may not be real."]}, "run_times": {"this_property": ["r²SCAN relaxation in a fixed cell, 9 runs (11 atoms, 243 k-points, spin-polarised): from 82 s (2 steps) to 4.4 min (4 steps) on 16 vCPUs, summing to 18 min."]}}